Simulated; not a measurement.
{"formula": "KNbS4", "space_group": "C2/c", "property": "electric field gradients and quadrupole couplings", "method": {"name": "r²SCAN+rVV10", "program": "dft", "known_error": "In our tests on 74 crystals, 83 quadrupole couplings of various elements lay typically 10% from the measured ones, and within 25% four times in five, though small ones can be far off."}, "notes": ["The gradients are for atoms at rest. Vzz is the tensor's principal value of largest size. A coupling is the size of eQVzz/h, for the isotope's tabulated quadrupole moment Q (Stone, IAEA, INDC(NDS)-0833, 2021). A site's number counts its element's sites in the structure's order."], "caution": "Some of these results are doubtful; see the notes after them.", "structure": {"cell": {"a": 7.741, "b": 12.34, "c": 6.576, "beta": 93}, "sites": [["K", "4e", 0, 0.1337, 0.25], ["Nb", "4e", 0, 0.5604, 0.25], ["S", "8f", 0.1017, 0.2636, 0.6548], ["S", "8f", 0.2112, 0.5123, 0.5131]], "relaxed_in": "r²SCAN+rVV10", "starting_structure": "a calculated one from the Alexandria database"}, "values": {"sites": {"K": {"Vzz_1e21_V_per_m2": -0.92, "asymmetry": 0.34, "isotope": "39K", "quadrupole_coupling_size_MHz": 1.34, "highest_NQR_line_MHz": 0.68}, "Nb": {"Vzz_1e21_V_per_m2": 7.62, "asymmetry": 0.95, "Vzz_axis": "along b", "isotope": "93Nb", "quadrupole_coupling_size_MHz": 59.0, "highest_NQR_line_MHz": 9.08}, "S1": {"Vzz_1e21_V_per_m2": 22.2, "asymmetry": 0.47, "isotope": "33S", "quadrupole_coupling_size_MHz": 37.3, "highest_NQR_line_MHz": 19.3}, "S2": {"Vzz_1e21_V_per_m2": -4.13, "asymmetry": 0.53, "isotope": "33S", "quadrupole_coupling_size_MHz": 6.92, "highest_NQR_line_MHz": 3.62}}}, "ground_state": {"method": "r²SCAN+rVV10", "program": "dft", "energy_above_hull_meV_per_atom": 62, "magnetic_order": "none"}, "notes_on_the_results": {"notes": ["By Löwdin's projections, Nb's d orbitals hold 3.80 electrons, and dxy + dx²−y² − (dxz + dyz)/2 − dz² is +0.01, with z along the axis of Vzz. These counts move charge from anions to cations, so they compare only between sites with like neighbours, and to about 0.03 electron. A positive imbalance makes Vzz more positive, but uneven p orbitals, which aren't counted, often outweigh it.", "Where the asymmetry is near 1, Vzz's sign and axis say little.", "The remaining notes are on the crystal's structure and ground state.", "At its size, the gap in r²SCAN+rVV10 is typically 20 to 40% too narrow, by our tests, and can be under half the real one."]}, "run_times": {"this_property": ["r²SCAN+rVV10 single point with electric field gradients (12 atoms, 120 k-points): 8 s on 16 vCPUs (Intel Xeon).", "r²SCAN+rVV10 single point (12 atoms, 120 k-points): 10 s on 16 vCPUs (Intel Xeon).", "Together these used 4.8 vCPU-minutes."]}}